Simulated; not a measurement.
{"formula": "CoSb3", "space_group": "Im-3", "property": "the optical frequencies, with the atoms that move in each", "method": {"name": "lattice dynamics at Γ, starting from the crystal as relaxed in PBEsol", "program": "our DFT code", "run_in": "PBEsol", "as_run": ["Our DFT code calculated the vibrations at Γ by perturbation theory in PBEsol, for the relaxed crystal."], "in_general": "The harmonic frequencies at the zone centre of the primitive cell are calculated in the ground state's own method and magnetic order, for a metal or an insulator. They leave out the longitudinal shift, anharmonicity and the rest of the zone, so they can't show that a crystal is stable. Against 15 or more crystals' measurements, r²SCAN's and HSE06's highest frequency was typically 2 or 3% off, more if soft. Our DFT code gives the force constants, or VASP the forces on displaced atoms, from which our own scripts take them. The scripts impose the crystal's symmetry and the acoustic sum rule, and find the modes."}, "notes": ["Our DFT code calculated the vibrations at Γ by perturbation theory in PBEsol, for the relaxed crystal."], "structure": {"cell": {"a": 8.984}, "sites": [["Co", "8c", 0.25, 0.25, 0.25], ["Sb", "24g", 0, 0.1597, 0.3333]], "relaxed_in": "PBEsol", "starting_structure": "a measured one from the Crystallography Open Database"}, "values": {"lowest_optical_vibration_at_Γ_in_cm⁻¹": 79, "highest_vibration_at_Γ_without_the_longitudinal_shift_in_cm⁻¹": 275}, "notes_on_the_results": {"notes": ["Optical vibrations at Γ in cm⁻¹, each with the element that has the largest share of its kinetic energy: 79 (×3, 98% Sb), 83 (×3, 100% Sb), 109 (×3, 100% Sb), 112 (79% Sb), 120 (×3, 89% Sb), 131 (×2, 80% Sb), 133 (×2, 100% Sb), 143 (×3, 96% Sb), 150 (100% Sb), 155 (×3, 100% Sb), 174 (×3, 91% Sb), 178 (100% Sb), 184 (×2, 100% Sb), 185 (×3, 100% Sb), 247 (×3, 87% Co), 254 (79% Co), 258 (×3, 90% Co), 269 (×2, 80% Co), 275 (×3, 85% Co). In a polar crystal these are the transverse frequencies.", "Each element's frequency in cm⁻¹, if one of its atoms moved in every primitive cell, all in step, with the other atoms held, as a root mean square over sites and directions: Co 245 and Sb 144. The root mean square of all the frequencies at Γ, with the three acoustic ones as zero, is 175 cm⁻¹."]}, "run_times": {"this_calculation": ["Our DFT code, PBEsol DFPT Γ-point phonons with their ground state (16 atoms, 5×5×5 k-mesh): 5.6 min on 16 vCPUs (AMD EPYC)."]}}